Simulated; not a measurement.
{"formula": "Zr5IrCu4", "space_group": "P4/mmm", "property": "electric field gradients and quadrupole couplings", "method": {"name": "r²SCAN", "program": "dft", "known_error": "These runs use the DFT code's usual PAW data, as the ground state did."}, "notes": ["The gradients are for atoms at rest. Vzz is the tensor's principal value of largest size. A coupling is the size of eQVzz/h, for the isotope's tabulated quadrupole moment Q (Stone, IAEA, INDC(NDS)-0833, 2021). A site's number counts its element's sites in the structure's order.", "Spin–orbit coupling is left out, which can move the gradients at and beside Ir. In our tests it moved some heavy elements' by next to nothing, and Bi's in Bi₂Se₃ by over half.", "The gradients are those of the magnetic state, whose order, uneven filling of the orbitals or slight distortion can give a site a gradient or an asymmetry that the structure's symmetry forbids. Where it makes a site's atoms differ, the largest is given. An NQR line leaves out the hyperfine field of that order, which would split it.", "The remaining notes are on the crystal's structure and ground state.", "r²SCAN can give a metal moments that are too large, or that the real one lacks, and can choose the wrong order."], "caution": "The crystal's structure or ground state is in some doubt; see the notes after the results.", "structure": {"cell": {"a": 3.293, "c": 16.089}, "sites": [["Zr", "1a", 0, 0, 0], ["Zr", "2g", 0, 0, 0.2004], ["Zr", "2g", 0, 0, 0.3996], ["Ir", "1d", 0.5, 0.5, 0.5], ["Cu", "2h", 0.5, 0.5, 0.0993], ["Cu", "2h", 0.5, 0.5, 0.3002]], "relaxed_in": "r²SCAN", "starting_structure": "a calculated one from the Alexandria database"}, "values": {"sites": {"Zr1": {"Vzz_1e21_V_per_m2": 0.98, "asymmetry": 0.0, "isotope": "91Zr", "quadrupole_coupling_size_MHz": 4.15, "highest_NQR_line_MHz": 1.25}, "Zr2": {"Vzz_1e21_V_per_m2": 0.64, "asymmetry": 0.0, "isotope": "91Zr", "quadrupole_coupling_size_MHz": 2.7, "highest_NQR_line_MHz": 0.811}, "Zr3": {"Vzz_1e21_V_per_m2": 0.49, "asymmetry": 0.0, "isotope": "91Zr", "quadrupole_coupling_size_MHz": 2.07, "highest_NQR_line_MHz": 0.62}, "Ir": {"Vzz_1e21_V_per_m2": -12.0, "asymmetry": 0.0, "Vzz_axis": "along c", "isotope": "191Ir", "quadrupole_coupling_size_MHz": 236, "highest_NQR_line_MHz": 118}, "Cu1": {"Vzz_1e21_V_per_m2": -0.04, "asymmetry": 0.0, "isotope": "63Cu", "quadrupole_coupling_size_MHz": 0.217, "highest_NQR_line_MHz": 0.108}, "Cu2": {"Vzz_1e21_V_per_m2": 1.79, "asymmetry": 0.0, "isotope": "63Cu", "quadrupole_coupling_size_MHz": 9.51, "highest_NQR_line_MHz": 4.75}}}, "ground_state": {"method": "r²SCAN", "program": "dft", "energy_above_hull_meV_per_atom": 80, "magnetic_order": "antiferromagnetic", "kind_of_order_is_decided_in_this_method": false}, "notes_on_the_results": {"notes": ["By Löwdin's projections in the DFT code, Ir's d orbitals hold 8.03 electrons, and dxy + dx²−y² − (dxz + dyz)/2 − dz² is +0.06, with z along the axis of Vzz. These counts move charge from anions to cations, so they compare only between sites with like neighbours, and to about 0.03 electron. A positive imbalance makes Vzz more positive, but uneven p orbitals, which aren't counted, often outweigh it.", "The gradient at Ir is less sure than the known error says.", "At Zr1, Zr2, Zr3, Cu1 and Cu2, a coarser mesh of k-points may change the gradient by up to a quarter, or by 0.04 × 10²¹ V/m² where it is small.", "The remaining notes are on the crystal's structure and ground state.", "The magnetic order is undecided, since the lowest states are too close to rank with confidence."]}, "run_times": {"this_property": ["r²SCAN single point with electric field gradients (20 atoms, 578 k-points, spin-polarised): 2.5 min on 16 vCPUs (Intel Xeon).", "r²SCAN single point with electric field gradients on a coarser k-mesh as a check (20 atoms, 242 k-points, spin-polarised): 8.0 min on 4 vCPUs (Intel Xeon).", "r²SCAN single point (20 atoms, 242 k-points, spin-polarised): 74 s on 16 vCPUs (Intel Xeon).", "Together these used 92 vCPU-minutes."]}}